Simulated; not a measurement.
{"formula": "Cr2RuRh9", "space_group": "P4/mmm", "property": "magnetic ground state among collinear orders", "method": {"name": "r²SCAN", "program": "dft", "known_error": "On metals of V to Ni other than oxides and halides in our tests, it told rightly whether a magnet has a net moment or is an antiferromagnet in 82 of 96, made strong magnets' net moments 14% too large on average, and gave moments to 13 of 22 that have no magnetic order. Its competing phases and elements may have used any of our builds. Put on one zero, their energies agreed within 0.13 meV per atom in nine of ten, but about one magnetic run in fifty ended in another state."}, "notes": ["The moments are spins alone, and a site's is that within a sphere whose radius is about 0.4 of its atom's shortest bond.", "A label such as Rh2 counts that element's sites, in the structure's order.", "r²SCAN puts the magnetic metals Cr, Fe and Co too low in energy beside many of their compounds, so one that has been made can seem unstable, most of all where that element is among its competing phases.", "Plain r²SCAN's moments in the antiferromagnetic metals that we tested were about right where the measured ones are large, but 1 to 2 μB too high where those are about 2 μB or less. Plain r²SCAN also gives moments, small or large, to many metals that have no magnetic order."], "caution": "Some of these results are doubtful; see the notes after them.", "values": {"magnetic_order": "antiferromagnetic", "kind_of_order_is_decided_in_this_method": true, "net_moment_μB_per_formula_unit": 0.0, "site_moments_μB": {"Cr": [2.74, -2.74], "Rh2": [0.38, -0.38], "Rh3": [0.32, -0.32], "Rh4": [0.21, -0.21]}, "list_of_orders": [{"order": "the ground state's order (spins opposed in none of the Cr–Cr pairs at 3.71 Å, none at 3.79 Å and all at 7.69 Å)", "energy_meV_per_magnetic_atom": -6.7}, {"order": "parallel spins", "energy_meV_per_magnetic_atom": 0}, {"order": "spins opposed in all of the Cr–Cr pairs at 3.71 Å, all at 3.79 Å and all at 7.69 Å", "energy_meV_per_magnetic_atom": 2.5}, {"order": "spins opposed in all of the Cr–Cr pairs at 3.71 Å, all at 3.79 Å and none at 7.69 Å", "energy_meV_per_magnetic_atom": 11.2}]}, "structure": {"cell": {"a": 3.787, "c": 11.388}, "sites": [["Cr", "2g", 0, 0, 0.3374], ["Ru", "1a", 0, 0, 0], ["Rh", "1c", 0.5, 0.5, 0], ["Rh", "2e", 0, 0.5, 0.5], ["Rh", "2h", 0.5, 0.5, 0.3324], ["Rh", "4i", 0, 0.5, 0.1655]], "relaxed_in": "r²SCAN", "starting_structure": "a calculated one from the Alexandria database"}, "ground_state": {"method": "r²SCAN", "program": "dft", "energy_above_hull_meV_per_atom": 14}, "notes_on_the_results": {"notes": ["By their coarse meshes of k-points, the list's energies can be several meV off.", "Spins are parallel out to 7.57 Å, and opposed in all of the Cr–Cr pairs at 7.68 Å and in none at 8.43 Å. The spins form (001) layers 3.7 to 7.7 Å apart, two up and two down.", "This is the lowest state found from 15 collinear starts. The list's distances and energies, per Cr, are from rougher runs with fewer k-points, on the structure relaxed from parallel spins. With the two compared states relaxed and with the full k-points, this state lies 10.1 meV per Cr below parallel spins. The list leaves out further states, from +71 up."]}}